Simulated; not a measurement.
{"formula": "MgCo3(P2O7)2", "space_group": "P2_1/c", "property": "altermagnetism and spin splitting", "method": {"name": "r²SCAN+U (U = 2.3 eV on Co)", "program": "dft", "known_error": "Its classing of a given order agreed with a second analysis for all 137 antiferromagnets in our tests, and r²SCAN overstated the largest splitting by 40% in the one metal that we set against photoemission (Yang et al., arXiv:2405.12575)."}, "notes": ["The remaining notes are on the crystal's structure and ground state.", "In our tests on oxides, the gap in r²SCAN with a U missed measured ones by 0.5 eV on average, and was about as often too wide as too narrow.", "r²SCAN+U can choose the wrong magnetic order, or give one to a crystal that really has none."], "values": {"is_altermagnet": true, "largest_spin_moment_within_a_sphere_μB": 2.61, "wave_type": "d", "mean_splitting_in_the_top_1_eV_of_filled_states_eV": 0.014, "mean_splitting_in_the_bottom_1_eV_of_empty_states_eV": 0.002, "largest_splitting_in_those_filled_states_eV": 0.094, "is_clearly_below_other_sorts_of_order": true, "best_other_order_less_best_altermagnet_meV_per_magnetic_atom": 0.7}, "structure": {"cell": {"a": 7.238, "b": 7.359, "c": 9.612, "beta": 113.19}, "sites": [["Mg", "2a", 0, 0, 0], ["Co", "2b", 0.5, 0, 0], ["Co", "4e", 0.3163, 0.1302, 0.4771], ["P", "4e", 0.0833, 0.0934, 0.6981], ["P", "4e", 0.3632, 0.7005, 0.1854], ["O", "4e", 0.122, 0.2413, 0.6033], ["O", "4e", 0.1317, 0.5528, 0.8308], ["O", "4e", 0.1589, 0.5957, 0.1565], ["O", "4e", 0.2063, 0.12, 0.8701], ["O", "4e", 0.3, 0.6204, 0.6012], ["O", "4e", 0.4706, 0.7103, 0.3572], ["O", "4e", 0.4753, 0.5819, 0.1154]], "relaxed_in": "r²SCAN+U (U = 2.3 eV on Co)", "starting_structure": "a calculated one from the Materials Project"}, "ground_state": {"method": "r²SCAN+U", "program": "dft", "energy_above_hull_meV_per_atom": 46, "magnetic_order": "antiferromagnetic"}, "notes_on_the_results": {"notes": ["In the calculated order, spins are parallel out to 3.16 Å, and opposed in all of the Co1–Co2 pairs at 4.76 Å and in none at 4.81 Å. An element's sites are numbered as they come in the structure. The real crystal's pattern can be another.", "It is an altermagnet, of d-wave type. No translation or inversion takes one spin's atoms to the other's, but a twofold screw rotation does. So the two spins' bands are split, with a sign that changes across two surfaces through Γ. Of the orders that were searched, the best that isn't an altermagnet lies 0.7 meV per Co higher. That compares the best order of each sort on the structure and k-points of the search's rougher runs, and so leaves out what each gains by relaxing. An order that alternates from cell to cell is no altermagnet. For each of the 7 distinct ways to double the cell, the one that is most like this order was also run, with no atom moved from this order's own relaxed structure. The lowest of those, which alternates across the (1 0 −1) planes, lies 0.8 meV per Co higher. The energy that is given for the best other order counts the lowest of the doubled cells too.", "The splittings leave out spin–orbit coupling, and are between each band and the same band of the other spin at its k-point. A mean splitting is over a mesh of 251 k-points that is skewed to keep off the planes where symmetry allows no splitting. The largest splitting found in the top 1 eV of the filled states is 0.094 eV, between −0.97 and −0.88 eV from the valence top, at a point near k = (0.38, 0.19, 0.26). Bands are paired in order of energy, which understates a splitting where they cross. Here k is in the reciprocal axes of the conventional cell."]}, "run_times": {"this_property": ["r²SCAN+U single point with band energies (44 atoms, 90 k-points, bands at 125 k-points, spin-polarised): 4.2 min on 16 vCPUs (AMD EPYC).", "r²SCAN+U single point, 8 runs (spin-polarised): from 37 s (44 atoms, 48 k-points) to 15 min (88 atoms, 24 k-points) on 16 vCPUs, summing to 45 min.", "Together these used 13 vCPU-hours."]}}